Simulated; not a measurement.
{"formula": "PdSn4S3", "space_group": "Pm", "property": "orbital make-up of the electronic states", "method": {"name": "r²SCAN+rVV10, with Löwdin's projections of the states", "program": "our DFT code", "known_error": "In our tests on 61 crystals, our DFT code and VASP agreed within 0.05 eV on a centre and 1 point on a share nine times in ten, but another choice of orbitals often changes a share by 10 to 60% of itself, and typically moves a centre by 0.1 eV, or by 0.3 for an early metal's d and 0.7 for a metal's p."}, "notes": ["Our DFT code projects the states on free atoms' orbitals, made orthogonal by Löwdin's method, and our own script averages over energy, so counts and shares are approximate.", "A shell's centre is the mean energy of the middle 80% of its filled states, over all its element's atoms, and its marks are the means around their 10% and 90% points. Its count includes its share of the bonds, so a formally empty shell has one too.", "Energies are from the Fermi level, and states are counted down to −12 eV, or −17 for Sn 5s, Sn 5p and S 3p. A shell may have gaps between its marks, so its centre is a mean and needn't be a level. Weight in a distant band can pull a mark far out, and the centre too.", "Densities of states are of both spins, and are converged to about 5%, except beside narrow peaks and in dips. Those at the Fermi level are averaged over about 0.1 eV, so beside a steep edge they take in its tail.", "The rest of the states lies in shells that aren't named, such as most elements' outer s, or in no orbital, as between the atoms. Most metals' empty p shells aren't projected on, so their neighbours' counts and shares take in part of that weight.", "These states are calculated without spin–orbit coupling, which would split Sn 5p."], "values": {"filled_shells": {"Pd 4d": {"electrons_per_atom": 9.4, "centre_eV": -3.15, "lower_mark_eV": -4.4, "upper_mark_eV": -2.1}, "Sn 5s": {"electrons_per_atom": 1.7, "centre_eV": -6.29, "lower_mark_eV": -9.7, "upper_mark_eV": -1.2}, "Sn 5p": {"electrons_per_atom": 1.9, "centre_eV": null, "lower_mark_eV": null, "upper_mark_eV": -1.0}, "S 3p": {"electrons_per_atom": 4.6, "centre_eV": -3.69, "lower_mark_eV": -7.2, "upper_mark_eV": -1.4}}, "states_at_the_fermi_level_per_eV_per_atom": 0.16, "mean_states_per_eV_per_atom_in_ranges_from_the_fermi_level": {"−1.5 to 0 eV": 0.37, "−0.3 to 0 eV": 0.24, "0 to 0.3 eV": 0.14, "0 to 1.5 eV": 0.23}, "shares_at_the_fermi_level_percent": {"Sn 5p": 46, "Sn 5s": 18, "S 3p": 15, "Pd 4d": 13, "the rest": 8}, "states_at_the_fermi_level_per_eV_per_atom_of_its_element": {"Pd 4d": 0.16, "Sn 5s": 0.058, "Sn 5p": 0.15, "S 3p": 0.062}}, "structure": {"cell": {"a": 4.097, "b": 3.881, "c": 11.71, "beta": 101.04}, "sites": [["Pd", "1a", 0, 0, 0], ["Sn", "1a", 0.146, 0, 0.2334], ["Sn", "1a", 0.8175, 0, 0.765], ["Sn", "1b", 0.1858, 0.5, 0.4969], ["Sn", "1b", 0.5079, 0.5, 0.0213], ["S", "1a", 0.7698, 0, 0.5434], ["S", "1b", 0.3684, 0.5, 0.7275], ["S", "1b", 0.6097, 0.5, 0.2469]], "relaxed_in": "r²SCAN+rVV10", "starting_structure": "a calculated one from the Open Quantum Materials Database"}, "ground_state": {"method": "r²SCAN+rVV10", "program": "our DFT code", "energy_above_hull_meV_per_atom": 87, "magnetic_order": "none"}, "notes_on_the_results": {"notes": ["Part of Sn 5p lies far down, among the s bands, which pull its lower mark down to −11.7 eV, and can pull its centre too, which comes out at −4.16 eV, so neither is given as a value.", "Within 1.5 eV of the Fermi level the density of states, per eV and atom and averaged over about 0.1 eV, is highest (0.65) at −1.45 eV. Within 1.5 eV of the Fermi level it is lowest (0.13) at +0.30 eV."]}, "run_times": {"this_property": ["Our DFT code, r²SCAN+rVV10 single point with density of states (8 atoms, 243 k-points, 1,632-point k-mesh for the density of states): 48 s on 16 vCPUs (AMD EPYC)."]}}